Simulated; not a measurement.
{"formula": "GeAt4O12", "space_group": "P-1", "property": "point defect", "of": {"defect": "Sb on Ge's site"}, "method": {"name": "HSE06 supercell at one k-point, with the atoms held where r²SCAN left them after a search in PBEsol, and corrected for its size", "program": "VASP 6.6.1, with our DFT code for the band gap and the permittivities, and pydefect 0.10.1 for the correction", "known_error": "Twenty donors' levels were 0.13 eV from measured ones on average, but the eight deeper than 0.1 eV were 0.3 off and the worst 1.2."}, "notes": ["Charges from +1 to −1 were calculated, in a supercell of 68 atoms whose images lie 10.1 Å apart. There, at one mean-value k-point, away from Γ, VASP relaxed eleven defect structures with PBEsol, and then, with r²SCAN, the best at each charge that the defect held. A relaxation stops, often at its first step in the second functional, once it is predicted to gain under 4 meV more in the first or 8 meV in the second, and that gain is counted. One that runs out of steps may have up to 50 meV left. The size correction (after Kumagai and Oba) uses a static permittivity of 14 to 34 by axis.", "Only the nearest neighbours are listed, so longer bonds may be left out.", "The remaining notes are on the crystal's structure and ground state.", "Nearly all the compounds of At from which the hull is built are copies of like elements' compounds, so a missing competing phase is likelier than usual.", "Spin–orbit coupling, left out unless a result names it, is strong in At. In our r²SCAN tests it raised four astatides' formation energies by 0.2 eV per At atom, lowered KAtF₄'s by as much, and narrowed the astatides' gaps by up to 0.9 eV.", "The gap in r²SCAN is typically 20 to 30% too narrow, by our tests.", "With spin–orbit coupling a gap in r²SCAN is usually too narrow, so it needn't be nearer the real one than the gap without."], "caution": "Some of these results are doubtful; see the notes after them.", "structure": {"cell": {"a": 5.065, "b": 6.019, "c": 8.132, "alpha": 88.39, "beta": 87.1, "gamma": 89.83}, "sites": [["Ge", "1a", 0, 0, 0], ["At", "2i", 0.0113, 0.7181, 0.3345], ["At", "2i", 0.4894, 0.7794, 0.728], ["O", "2i", 0.1593, 0.2391, 0.8773], ["O", "2i", 0.1894, 0.0426, 0.1934], ["O", "2i", 0.179, 0.5712, 0.6087], ["O", "2i", 0.2694, 0.1092, 0.5484], ["O", "2i", 0.2723, 0.8001, 0.9319], ["O", "2i", 0.3437, 0.4954, 0.2167]], "relaxed_in": "r²SCAN", "starting_structure": "a guess, made by putting other elements into another crystal's structure, with its cell estimated from like compounds, by learned potentials and a fit to DFT's volumes"}, "values": {"host_band_gap_eV": 3.3, "stable_charges": null, "transition_levels": [{"charges": "+1/-1", "above_valence_band_eV": null, "below_conduction_band_eV": null}]}, "ground_state": {"method": "r²SCAN", "program": "our DFT code", "energy_above_hull_meV_per_atom": 58, "magnetic_order": "none"}, "notes_on_the_results": {"notes": ["VASP then ran HSE06 on four of the defect's structures and on the perfect cell, with the atoms held. Those are the states that were stable in r²SCAN or might become so, and the hybrid hasn't tested any other charge. The valence-band top is the perfect cell's highest level, moved by r²SCAN's step from its k-point to the true top, and the gap of 3.3 eV is HSE06's by our DFT code. These values leave out spin–orbit coupling, which narrows the ground state's gap by 0.44 eV.", "The study in r²SCAN has these doubts. At a charge of −1, but for the move of the conduction-band bottom to HSE06's, electrons are bound hardly more deeply than in the perfect crystal, if at all, and may lie on the host. So that charge isn't counted. Whether a charge more negative than +1 is stable isn't known, since that turns on an energy that this method can't give. The hybrid ran only on its structures, so a level beside a charge of −1 isn't settled here either.", "As the Fermi level rises through the gap, the defect's charge seems to go from +1 to −1. (+1/−1) isn't settled, and came out 2.53 eV above the valence-band top and 0.77 eV below the conduction-band bottom. It takes more than one electron at once (negative U), and there the charge 0 lies 0.46 eV higher.", "Counting from the valence-band top, the study from r²SCAN's energies, in the same gap, has (+1/−1) at 2.53 eV. Not all of that study's levels are settled.", "At a charge of +1, it has 6 O at 1.98 Å, where Ge had 6 O at 1.90 Å. At a charge of −1, it has 6 O at 1.94 to 2.01 Å, where Ge had 6 O at 1.90 Å, and one O atom has moved 1.0 Å away from the defect's site.", "At a charge of −1, HSE06 leaves a force of 0.9 eV/Å, net of any in the perfect cell, on an atom, so that state might gain up to some tenths of an eV by relaxing.", "At a charge of −1 the extra electrons spread widely from each of the search's usual starting structures that settled in PBEsol, whose conduction band lies too low. So four distorted starting structures were relaxed again at a k-point where that band lies 0.23 eV higher. The lowest structure that kept those electrons localised was relaxed in r²SCAN at the usual k-point, and kept them there too.", "HSE06 often makes so wide a gap too narrow, by a few tenths of an eV or, in the widest, by over 2 eV, so levels may lie further from one edge or both than is given, and one just inside the true gap may be missed."]}, "run_times": {"this_property": ["Our DFT code, r²SCAN single point (17 atoms, 40 k-points): 19 s on 4 vCPUs (Intel Xeon).", "Our DFT code, HSE06 single point with band energies (17 atoms, 40 k-points, bands at 2 k-points): 2.3 min on 16 vCPUs (Intel Xeon).", "Our DFT code, r²SCAN single point with band energies (17 atoms, 80 k-points, bands at 4 k-points): 17 s on 16 vCPUs (Intel Xeon).", "Our DFT code, r²SCAN DFPT Γ-point phonons, permittivity and Born charges with their ground state (17 atoms, 72 k-points, 384-point k-mesh for the field's response in a reduced basis): 45 min on 16 vCPUs (Intel Xeon).", "pydefect, finite-size charge corrections, 19 runs: 2 to 4 s each on 4 vCPUs, summing to 55 s.", "Its runs, timed or not, include those on the perfect crystal, and the semilocal search for the defect's structures."]}}